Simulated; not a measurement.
{"formula": "Cs5Se2I", "space_group": "I4/mcm", "property": "Bader charges", "method": {"name": "r²SCAN+rVV10, with Bader's analysis of the density", "program": "our DFT code", "known_error": "In our tests on over 100 crystals, our DFT code's and VASP's mean charges of an element differed by 0.01 e in the median, and by about 0.3 e at most, in perchlorates, where our DFT code's match a calculation with all the electrons."}, "notes": ["A Bader charge is not an oxidation state: in a salt it's usually smaller, and in an alloy it also counts how the atoms share the space.", "Our own script averages the atoms' charges, and gives any maximum of the density on a bond between two like atoms of a non-metal or metalloid to those atoms.", "The values leave out spin–orbit coupling.", "The remaining notes are on the crystal's structure and ground state.", "The gap in r²SCAN+rVV10 is typically 20 to 30% too narrow, by our tests."], "values": {"mean_charges_e": {"Cs": 0.74, "Se": -1.44, "I": -0.83}, "mean_basin_volumes_Å3": {"Cs": 41.4, "Se": 47.8, "I": 60.8}}, "structure": {"cell": {"a": 9.828, "c": 15.058}, "sites": [["Cs", "4c", 0, 0, 0], ["Cs", "16l", 0.1452, 0.6452, 0.1352], ["Se", "8h", 0.3428, 0.8428, 0], ["I", "4a", 0, 0, 0.25]], "relaxed_in": "r²SCAN+rVV10", "starting_structure": "a calculated one from the Open Quantum Materials Database"}, "ground_state": {"method": "r²SCAN+rVV10", "program": "our DFT code", "energy_above_hull_meV_per_atom": 34, "magnetic_order": "none"}, "run_times": {"this_property": ["Our DFT code, r²SCAN+rVV10 single point with Bader charges (16 atoms, 75 k-points): 71 s on 4 vCPUs (Intel Xeon)."]}}